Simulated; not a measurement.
{"material": "amorphous SiO₂/largely crystalline HfO₂ with an oxide layer of 50% B and 50% Bi", "family": "dipole layers between amorphous silica and largely crystalline hafnia", "design": {"dopant": "Bi", "codopant": "B", "share": 50}, "added_cations_1e14_per_cm2": {"B": 3.63, "Bi": 3.63}, "method": "Learned potentials made this structure. NEP89 quenched the two films, and PET-MAD relaxed them, and then, with every mass set to 25 u, melted the middle of the stack at 5000 K, held it at 3200 K for 4.5 ps, cooled it to 1400 K in 9 ps and then to 100 K, and relaxed it. r²SCAN at 500 eV (PAW, Γ point, dipole correction) then relaxed it for up to 12 steps, towards 0.12 eV/Å. Atoms tagged 0 stayed where the potentials put them, and those tagged 2 moved as one body. The undoped stacks' and crystalline oxides' values were calculated beforehand in the DFT code, with the same PAW files. A threshold shift is the vacuum step of a blank, which is the same stack with a layer of HfO₂, less this stack's.", "check_against_measurements": "This method missed its check: for six elements, differences between mean shifts were 0.32 V off, where 0.25 was allowed and predicting no change gives 0.44. That supports a large change's direction, and not its size. The other quantities are unchecked. No measured shift was compared for B. No measured shift was compared for Bi.", "limits": "There is no silicon channel, gate metal or fixed charge, and the layer was put at the interface by hand. The potentials have no explicit long-range electrostatics. PET-MAD's energies favour large dipoles more than r²SCAN's do, so it probably exaggerates differences between layers. The slab's free faces can set its gap. The melt's height is fixed by an assumed volume for each oxide, which the added thickness mostly repeats.", "note": "This is one small glass. Its step scatters from glass to glass by 0.6 to 1.2 V, depending on the layer, so only the mean of many is a prediction. A state's shares are as the DFT code divides it among the atoms, and another division would give other shares.", "zero_of_the_shifts": "The blank only adds HfO₂ to HfO₂, which should shift nothing, yet its vacuum step lies 0.26 ± 0.05 V from that of the stack with no layer, for an unknown cause. So the zero of these shifts is unsure by about that much, and those from the blank were mostly more negative than the measured ones.", "threshold_shift_of_all_cells_V": {"mean": -0.601, "standard_error": 0.066, "cells": 128, "mean_from_the_stack_with_no_layer": -0.336}, "r2SCAN": {"vacuum_step_hafnia_less_silica_eV": -1.209, "slab_gap_eV": 3.877, "highest_filled_state_shares": {"Si": 0.0, "O": 0.95, "Hf": 0.05, "Bi": 0.0, "B": 0.0}, "lowest_empty_state_shares": {"Si": 0.01, "O": 0.42, "Hf": 0.06, "Bi": 0.5, "B": 0.0}, "threshold_shift_V": -0.21, "largest_force_left_eV_per_angstrom": 0.059, "dopants": {"B": {"effective_coordination_number": 2.97, "oxygen_bond_angstrom": 1.373, "share_of_its_oxygens_on_Si": 0.33, "share_of_its_oxygens_on_Hf": 0.58}, "Bi": {"effective_coordination_number": 3.21, "oxygen_bond_angstrom": 2.125, "share_of_its_oxygens_on_Si": 0.43, "share_of_its_oxygens_on_Hf": 0.57}}, "Si_O_Si_bridges": 41, "oxygens_on_one_Si": 14, "O_O_bonds": 0}, "structure_from_the_learned_potentials": {"cell_angstrom": [10.5, 10.5, 29.0], "elements": "Si O O Si Si Si Si O O Si Si O Si O O O O O O Si O O Si O O O O Si O Si O Si O O O O O O Si O O O Si O Si O Si Si O Si O Si Si O O Si O O O O O O O Si O Si O O O O O O O O O Hf Hf Hf O O O Hf O Hf O Hf O Hf Hf Hf O O O Hf O O Hf Hf O O Hf Hf O O O Hf O O Hf O O Hf O O O O O Hf Hf O O Hf O O Hf O O Hf Hf O O O O O O O O O O O Hf O O O O O O O Bi O Bi B B B O O B O Bi O O O O Bi", "tags": "00011000001101010111011001100101111101110100111110001101111001001010101012121222221222212211211211212121112211121121212211221222211121121121112211111111111111111111", "positions_angstrom": [[0.76, 0.581, 5.822], [4.452, 4.374, 7.988], [8.65, 3.185, 6.712], [3.113, 3.95, 11.932], [0.327, 5.364, 12.44], [4.683, 7.5, 6.522], [5.706, 1.906, 5.915], [0.191, 9.733, 6.529], [2.17, 0.05, 5.17], [8.631, 1.666, 6.122], [6.47, 6.318, 10.378], [4.934, 6.351, 9.879], [9.533, 9.768, 7.672], [5.642, 4.846, 16.528], [4.379, 6.017, 5.909], [1.63, 4.594, 11.851], [1.183, 1.844, 6.748], [1.33, 1.112, 10.424], [7.266, 4.918, 10.152], [8.214, 1.782, 11.214], [5.341, 3.475, 5.65], [5.814, 10.112, 9.111], [8.832, 4.563, 10.36], [3.704, 10.429, 7.425], [3.813, 7.754, 7.878], [2.894, 10.268, 11.946], [0.713, 6.708, 13.208], [9.352, 4.511, 7.315], [2.787, 3.875, 6.012], [9.426, 4.389, 14.919], [4.206, 8.718, 5.532], [5.584, 3.281, 16.733], [10.465, 9.792, 8.986], [9.757, 5.585, 11.218], [8.628, 3.294, 11.383], [6.68, 1.371, 10.839], [7.197, 1.58, 5.372], [6.438, 6.714, 11.933], [3.201, 4.407, 9.043], [1.379, 8.833, 15.637], [8.646, 0.603, 7.365], [3.782, 3.977, 10.463], [1.56, 3.396, 6.959], [2.054, 3.38, 8.504], [3.63, 7.11, 9.33], [8.5, 0.752, 12.491], [3.811, 8.945, 11.725], [2.825, 1.121, 11.041], [3.252, 8.304, 10.339], [7.62, 7.162, 7.67], [9.89, 1.242, 5.129], [4.726, 0.668, 8.455], [6.371, 10.259, 10.62], [2.986, 2.317, 12.14], [8.622, 8.436, 7.668], [10.497, 0.261, 10.238], [7.236, 7.196, 9.245], [3.876, 1.176, 9.777], [4.007, 4.678, 13.04], [9.582, 4.357, 8.911], [0.354, 4.46, 6.68], [10.09, 9.803, 11.528], [4.675, 0.869, 5.195], [4.265, 4.461, 6.364], [9.236, 1.264, 10.058], [3.661, 10.243, 5.8], [2.549, 5.904, 9.168], [8.454, 5.859, 7.086], [0.202, 4.438, 15.972], [5.608, 1.663, 7.532], [5.308, 9.604, 11.632], [6.298, 7.531, 6.784], [0.307, 1.553, 16.18], [6.533, 1.501, 23.868], [9.786, 8.547, 20.15], [5.095, 1.5, 22.343], [3.252, 10.311, 19.733], [10.35, 4.995, 22.338], [6.207, 10.249, 22.056], [8.978, 4.994, 23.807], [3.681, 6.755, 21.863], [10.345, 1.499, 22.34], [4.477, 10.212, 18.14], [5.092, 8.501, 22.348], [3.679, 10.253, 21.86], [7.68, 10.248, 23.441], [8.939, 3.24, 21.855], [9.098, 6.657, 19.69], [7.683, 6.747, 23.441], [7.684, 3.244, 23.439], [3.937, 10.349, 15.418], [8.529, 5.699, 15.108], [3.722, 8.505, 23.82], [6.474, 6.116, 17.818], [10.089, 6.424, 18.022], [8.933, 6.75, 21.856], [8.852, 10.343, 19.762], [5.975, 1.065, 18.528], [1.281, 8.5, 23.868], [7.693, 5.035, 19.108], [2.43, 6.75, 23.445], [3.529, 3.342, 19.678], [6.216, 3.248, 22.047], [9.512, 0.27, 17.945], [7.781, 9.495, 11.008], [8.638, 3.375, 19.734], [0.967, 3.247, 22.048], [6.539, 4.996, 23.868], [8.709, 1.737, 16.653], [2.643, 5.249, 16.227], [4.606, 2.782, 17.981], [2.432, 3.247, 23.442], [8.96, 8.069, 14.976], [10.037, 4.903, 20.252], [0.959, 6.749, 22.055], [6.91, 9.784, 19.233], [0.957, 10.25, 22.054], [3.528, 6.771, 19.696], [2.428, 10.251, 23.444], [8.974, 8.499, 23.811], [2.324, 5.058, 19.42], [0.773, 1.452, 18.369], [3.723, 1.5, 23.817], [3.688, 3.246, 21.859], [1.153, 5.29, 17.744], [6.208, 6.75, 22.057], [1.286, 4.997, 23.868], [10.344, 8.5, 22.34], [5.099, 4.997, 22.344], [5.154, 2.496, 15.393], [2.281, 1.667, 19.825], [6.977, 2.748, 17.45], [8.93, 10.25, 21.854], [4.835, 1.465, 20.186], [1.844, 3.158, 17.712], [6.534, 8.499, 23.871], [7.582, 1.611, 19.721], [10.15, 1.438, 20.191], [1.281, 1.503, 23.869], [1.91, 10.323, 18.056], [2.979, 9.168, 16.642], [2.362, 7.047, 17.635], [3.727, 4.998, 23.813], [8.973, 1.494, 23.814], [7.354, 7.209, 16.461], [5.177, 8.498, 20.242], [3.765, 7.881, 12.908], [4.754, 4.934, 20.216], [0.227, 8.618, 13.97], [7.203, 7.491, 19.374], [5.738, 0.572, 14.799], [8.758, 10.094, 11.747], [6.382, 8.567, 19.604], [8.327, 7.017, 15.526], [6.999, 0.472, 16.523], [2.571, 8.471, 19.966], [3.039, 6.522, 16.481], [3.792, 7.386, 15.783], [5.087, 6.412, 13.622], [4.824, 6.962, 18.244], [9.612, 2.94, 18.076], [10.165, 4.292, 13.483], [8.592, 3.028, 15.139], [1.764, 2.962, 15.578]]}, "structure_after_r2SCAN": {"cell_angstrom": [10.5, 10.5, 29.0], "elements": "Si O O Si Si Si Si O O Si Si O Si O O O O O O Si O O Si O O O O Si O Si O Si O O O O O O Si O O O Si O Si O Si Si O Si O Si Si O O Si O O O O O O O Si O Si O O O O O O O O O Hf Hf Hf O O O Hf O Hf O Hf O Hf Hf Hf O O O Hf O O Hf Hf O O Hf Hf O O O Hf O O Hf O O Hf O O O O O Hf Hf O O Hf O O Hf O O Hf Hf O O O O O O O O O O O Hf O O O O O O O Bi O Bi B B B O O B O Bi O O O O Bi", "tags": "00011000001101010111011001100101111101110100111110001101111001001010101012121222221222212211211211212121112211121121212211221222211121121121112211111111111111111111", "positions_angstrom": [[0.76, 0.581, 5.822], [4.452, 4.374, 7.988], [8.65, 3.185, 6.712], [3.174, 3.87, 11.894], [0.419, 5.191, 12.425], [4.683, 7.5, 6.522], [5.706, 1.906, 5.915], [0.191, 9.733, 6.529], [2.17, 0.05, 5.17], [8.631, 1.666, 6.122], [6.5, 6.305, 10.37], [4.966, 6.34, 9.866], [9.533, 9.768, 7.672], [6.03, 4.454, 16.503], [4.379, 6.017, 5.909], [1.688, 4.476, 11.72], [1.183, 1.844, 6.748], [1.374, 1.02, 10.466], [7.292, 4.907, 10.141], [8.225, 1.736, 11.226], [5.341, 3.475, 5.65], [5.823, 10.094, 9.079], [8.847, 4.526, 10.375], [3.704, 10.429, 7.425], [3.813, 7.754, 7.878], [2.96, 10.203, 11.995], [0.879, 6.482, 13.242], [9.352, 4.511, 7.315], [2.787, 3.875, 6.012], [9.742, 4.108, 14.946], [4.206, 8.718, 5.532], [5.911, 2.898, 16.745], [10.457, 9.777, 8.989], [9.792, 5.493, 11.273], [8.592, 3.26, 11.393], [6.702, 1.317, 10.821], [7.197, 1.58, 5.372], [6.491, 6.704, 11.916], [3.213, 4.387, 9.051], [1.648, 8.489, 15.63], [8.646, 0.603, 7.365], [3.856, 3.912, 10.433], [1.56, 3.396, 6.959], [2.054, 3.38, 8.504], [3.65, 7.091, 9.33], [8.5, 0.691, 12.495], [3.868, 8.876, 11.748], [2.87, 1.042, 11.07], [3.27, 8.265, 10.364], [7.62, 7.162, 7.67], [9.89, 1.242, 5.129], [4.726, 0.668, 8.455], [6.396, 10.211, 10.586], [3.054, 2.248, 12.144], [8.622, 8.436, 7.668], [10.526, 0.204, 10.272], [7.255, 7.193, 9.242], [3.896, 1.135, 9.792], [4.029, 4.61, 13.022], [9.582, 4.357, 8.911], [0.354, 4.46, 6.68], [10.108, 9.742, 11.555], [4.675, 0.869, 5.195], [4.265, 4.461, 6.364], [9.293, 1.244, 10.104], [3.661, 10.243, 5.8], [2.572, 5.884, 9.19], [8.454, 5.859, 7.086], [0.567, 4.11, 15.939], [5.608, 1.663, 7.532], [5.355, 9.536, 11.605], [6.298, 7.531, 6.784], [0.623, 1.192, 16.167], [6.822, 1.078, 23.87], [10.082, 8.137, 20.155], [5.384, 1.076, 22.344], [3.556, 9.922, 19.738], [10.64, 4.572, 22.34], [6.496, 9.825, 22.057], [9.267, 4.57, 23.808], [3.97, 6.332, 21.865], [10.634, 1.076, 22.341], [4.777, 9.81, 18.146], [5.382, 8.078, 22.35], [3.968, 9.83, 21.862], [7.97, 9.825, 23.442], [9.229, 2.816, 21.857], [9.409, 6.247, 19.694], [7.972, 6.324, 23.442], [7.973, 2.821, 23.44], [4.208, 9.979, 15.433], [8.91, 5.449, 15.192], [4.011, 8.082, 23.822], [6.811, 5.754, 17.784], [10.415, 6.048, 18.033], [9.222, 6.326, 21.858], [9.163, 9.934, 19.752], [6.287, 0.656, 18.534], [1.57, 8.077, 23.869], [8.016, 4.64, 19.071], [2.72, 6.326, 23.447], [3.829, 2.945, 19.681], [6.505, 2.824, 22.049], [9.812, -0.108, 17.939], [7.812, 9.457, 10.973], [8.922, 2.973, 19.731], [1.256, 2.824, 22.049], [6.828, 4.572, 23.87], [9.03, 1.369, 16.636], [3.031, 4.823, 16.285], [4.92, 2.415, 17.988], [2.721, 2.824, 23.443], [9.204, 7.836, 14.939], [10.332, 4.483, 20.246], [1.249, 6.326, 22.056], [7.217, 9.374, 19.232], [1.247, 9.827, 22.056], [3.851, 6.371, 19.695], [2.717, 9.827, 23.446], [9.263, 8.076, 23.813], [2.632, 4.664, 19.434], [1.074, 1.069, 18.369], [4.012, 1.077, 23.818], [3.978, 2.823, 21.861], [1.469, 4.899, 17.759], [6.497, 6.327, 22.059], [1.576, 4.574, 23.869], [10.634, 8.077, 22.342], [5.388, 4.574, 22.346], [5.452, 2.117, 15.408], [2.577, 1.281, 19.824], [7.289, 2.334, 17.469], [9.219, 9.827, 21.855], [5.13, 1.044, 20.183], [2.144, 2.774, 17.708], [6.823, 8.075, 23.872], [7.886, 1.198, 19.734], [10.454, 1.017, 20.191], [1.57, 1.08, 23.871], [2.199, 9.932, 18.069], [3.239, 8.792, 16.651], [2.669, 6.659, 17.63], [4.016, 4.575, 23.814], [9.262, 1.071, 23.815], [7.639, 6.94, 16.464], [5.495, 8.071, 20.24], [3.846, 7.808, 12.93], [5.059, 4.515, 20.22], [0.476, 8.395, 13.966], [7.514, 7.08, 19.369], [6.021, 0.192, 14.804], [8.773, 10.036, 11.745], [6.696, 8.155, 19.601], [8.631, 6.77, 15.541], [7.304, 0.091, 16.496], [2.897, 8.071, 19.956], [3.368, 6.119, 16.499], [4.061, 7.008, 15.758], [5.162, 6.299, 13.615], [5.132, 6.534, 18.218], [9.919, 2.548, 18.084], [10.35, 4.054, 13.448], [8.911, 2.752, 15.203], [2.102, 2.598, 15.572]]}, "run_times": ["melt and quench of 2 cells with the learned potential PET-MAD, 64 runs (164 atoms): 2,165 to 8,249 s each on 4 vCPUs (AMD EPYC, Intel Xeon).", "r²SCAN relaxation, 128 runs (164 atoms): 113 to 926 s each on 16 vCPUs (AMD EPYC, Intel Xeon).", "HSE06 single point, 4 runs (164 atoms): 850 to 1,168 s each on 16 vCPUs (Intel Xeon)."]}